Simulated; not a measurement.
{"formula": "YTaO4", "space_group": "C2/c", "property": "point defect", "of": {"defect": "Y vacancy"}, "method": {"name": "r²SCAN supercell at one k-point, searched from several starting structures in PBEsol, corrected for its size, and set against HSE06's band edges", "program": "VASP 6.6.1, with our DFT code for the band edges and the permittivity, and pydefect 0.10.1 for the correction", "known_error": "This sort of defect wasn't checked systematically, but donors' levels deeper than 0.1 eV were 0.4 eV from measured ones on average, and anion vacancies' 0.6 eV, and localised holes were up to 0.8 eV too deep; formation energies were 0.5 eV off for Schottky and Frenkel pairs, nearly all in halides, and a like calculation of neutral oxygen vacancies was 0.8 eV off."}, "notes": ["Charges from +3 to −3 were calculated, in a supercell of 60 atoms whose images lie 9.8 Å apart. There, at one mean-value k-point, away from Γ, VASP relaxed 59 defect structures with PBEsol, and then, with r²SCAN, the best at each charge that the defect held. A relaxation stops, often at its first step in the second functional, once it is predicted to gain under 4 meV more in the first or 8 meV in the second, and that gain is counted. One that runs out of steps may have up to 50 meV left. The size correction (after Kumagai and Oba) uses a static permittivity of 13 to 29 by axis.", "At a charge of −1 or above, the vacancy's holes can bond the anions around it in many ways. So further starting structures brought those anions together, or moved one towards the empty site. The most promising new structures, if any, were also relaxed in r²SCAN, and count where it finds them clearly lower. A still lower one isn't ruled out.", "The remaining notes are on the crystal's structure and ground state.", "In a wide-gap oxide of Ti, V, Nb, Ta, Mo or W, the gap in r²SCAN is typically 0 to 15% below the measured edge of absorption, by our tests."], "caution": "Some of these results are doubtful; see the notes after them.", "structure": {"cell": {"a": 6.99, "b": 10.966, "c": 5.06, "beta": 130.65}, "sites": [["Y", "4e", 0, 0.1314, 0.25], ["Ta", "4e", 0, 0.6018, 0.25], ["O", "8f", 0.1575, 0.2903, 0.6607], ["O", "8f", 0.2426, 0.4686, 0.2118]], "relaxed_in": "r²SCAN", "starting_structure": "a calculated one from the Materials Project"}, "values": {"host_band_gap_eV": 5.71, "stable_charges": null, "transition_levels": [{"charges": "0/-2", "above_valence_band_eV": null, "below_conduction_band_eV": null}, {"charges": "-2/-3", "above_valence_band_eV": 1.38, "below_conduction_band_eV": 4.33, "kind": "hole localised at the defect"}], "formation_energy_with_fermi_level_at_valence_band_top_eV": {"+2": 3.83, "0": null, "-1": 7.97, "-2": 9.19, "-3": 10.57}, "formation_energy_with_fermi_level_in_mid_gap_eV": 2.0, "growth_for_these_energies": {"favours_the_defect": "most", "chemical_potentials_from_elements_at_0_K_eV": {"Y": -8.86}, "in_equilibrium_with": ["O₂ gas at 1000 K and 1 bar", "solid YTa₃O₉ from the Materials Project"]}, "opposite_growth": {"chemical_potentials_from_elements_at_0_K_eV": {"Y": -2.8}, "in_equilibrium_with": ["elemental Ta", "solid Y₃TaO₇ from the Materials Project"], "adds_to_formation_energy_eV": 6.06}, "unpaired_electrons": {"-2": 1, "-3": 0}, "capture_of_a_carrier": {"charge_before": -2, "captures": "electron", "zero_phonon_line_eV": 4.33, "relaxation_energy_eV": 1.32, "mean_phonon_energy_meV": 46, "huang_rhys_factor": 28.5, "classical_barrier_to_nonradiative_capture_eV": 1.72, "emission_peak_if_radiative_eV": 3.01, "emission_width_at_300_K_eV": 0.69}}, "ground_state": {"method": "r²SCAN", "program": "our DFT code", "energy_above_hull_meV_per_atom": 0, "magnetic_order": "none"}, "notes_on_the_results": {"notes": ["Aligned by the mean electrostatic potential, HSE06's valence-band top lies 0.72 eV below r²SCAN's, and its conduction-band bottom 0.36 eV above r²SCAN's, whose gap is 4.63 eV with the supercell's settings. These values leave out spin–orbit coupling, which hardly changes the ground state's gap. Unless it is said below, a deep level stays put while those edges move, so its depth changes by that edge's shift.", "The level (0/−2) isn't settled: at a charge of 0, its hole might trap itself in so polar a crystal, and no distortion that would trap it was calculated. At the level (−2/−3) the hole is localised on a pair of O that were 2.77 Å apart. Its energy is taken from the orbital that it empties, in the distorted cell with that orbital filled, since r²SCAN would spread it out, and moves with the valence-band top from r²SCAN to HSE06.", "At a charge of −3, its 8 nearest O (at first 2.29 to 2.45 Å away) move about 0.15 Å outwards. At a charge of +2, with one unpaired electron and 90% of the atoms' spin on three O, one O atom nearby moves 2.4 Å, into the empty site, and then has 2 O at 1.36 to 1.39 Å. At a charge of −2 the defect has the localised hole. It is shared by two O, which close from 2.77 to 2.42 Å and hold 48% and 37% of its orbital.", "At a charge of −1 it or the atoms near it can rearrange, but the best such structure that was found misses being stable by 0.12 eV where it comes nearest: one O atom nearby moves 1.0 Å, and then has 1 O at 1.47 Å.", "At a charge of −2 the defect can capture an electron from the conduction-band bottom, which frees 4.33 eV. The atoms then move, by 3.6 amu^½ Å in mass-weighted distance, and give 1.32 eV to phonons, so the emission peaks at 3.01 eV. Of that relaxation, 0.41 eV is the correction for the cell's size, mostly for the ions' polarisation beyond it. The motion and its forces are only those within the cell. By the forces that set off that motion, the phonons' mean energy is 46 meV, and so the Huang–Rhys factor is 28. That makes the band 0.58 eV wide at half its height in the cold, and 0.69 eV at 300 K. The two states' parabolas cross 1.7 eV up, which is the classical barrier to capture without light. Any error in HSE06's gap passes into these energies. Stiff modes rule the phonons' mean energy, so the Huang–Rhys factor is a lower bound. The electron is taken from its band's edge, though by this method it first traps itself in this crystal, by 0.62 eV, which would lower the zero-phonon line by as much. In our tests in GaN, this method's emission peaks were 0.15 to 0.9 eV too low.", "These further numbers aren't settled. A state at a charge of 0 isn't counted, since this method can't put a further, loosely held hole on the same footing as the trapped first one. If it is counted, then by r²SCAN's own states, at +3, +2, +1, 0, −1 and −3, without the trapped one, (+2/0) lies 1.33 eV above the valence-band top, (0/−3) lies 1.36 eV above the valence-band top and the metastable (0/−1) lies 1.49 eV above the valence-band top.", "With the Fermi level at the valence-band top, Ta on Y's site and a distant vacancy of Ta together cost 3.7 eV less, so there this vacancy may turn into such a pair. By this method a hole also traps itself in the perfect crystal, by 0.46 eV, so no more than the rest of its depth binds it to the defect. Whether a charge more positive than 0 is stable isn't known, since that turns on an energy that this method can't give.", "These numbers aren't settled, and are only for information. The charges that came out stable are +2, −2 and −3. With the Fermi level at the valence-band top, the formation energy came out at 4.03 eV at a charge of +3, 5.20 eV at +1 and 7.88 eV or less at 0. A bound isn't a run's energy, but that of the next charge with a weakly bound carrier added. Counted from the valence-band top, the runs put the level (+2/−2) at 1.34 eV.", "O₂ is taken as no richer than at 1000 K and 1 bar, and all else is at 0 K. With the Fermi level less than 2.19 eV below the conduction-band bottom its energy is below zero, so it would form until it had pushed the Fermi level back.", "The size correction reaches 1.8 eV, so the energy at a charge of −3 is less sure. Only the nearest neighbours are listed, so longer bonds may be left out. In such a compound of Ta, HSE06's gap may be too wide as well as too narrow, and the levels' depths err with it. The edges' error also passes into the formation energies of charged states, and of those with a shallow or localised carrier.", "Another form of this crystal is 4 meV per atom lower, so this one may be unstable to a distortion that this supercell can't hold."]}, "run_times": {"this_property": ["Our DFT code, r²SCAN single point (12 atoms, 75 k-points): 8 s on 4 vCPUs (AMD EPYC).", "Our DFT code, HSE06 single point with band energies (12 atoms, 45 k-points, bands at 4 k-points): 39 s on 16 vCPUs (AMD EPYC).", "Our DFT code, r²SCAN single point with band energies (12 atoms, 147 k-points, bands at 4 k-points): 11 s on 4 vCPUs (AMD EPYC).", "Our DFT code, r²SCAN DFPT Γ-point phonons, permittivity and Born charges with their ground state (12 atoms, 75 k-points, further k-points of its own for the field's response): 18 s on 16 vCPUs (AMD EPYC).", "pydefect, finite-size charge corrections, 75 runs: 2 to 4 s each on 4 vCPUs, summing to 2.8 min.", "Its runs, timed or not, include those on the perfect crystal, and any on an element, but not those behind its hull of competing phases."]}}